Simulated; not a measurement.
{"formula": "SrMo6Te6", "space_group": "P-6", "property": "band gap", "method": {"name": "HSE06, without phonons or spin–orbit coupling, but for the values that name the coupling", "program": "dft", "known_error": "In our tests HSE06 closed several narrow gaps, of up to 0.3 eV, and an optical one of 0.75 eV. A zero can also be false where the real crystal has a lower symmetry."}, "notes": ["The calculation keeps the crystal's symmetry, so it could miss a gap that needs orbitals or charges to order, or atoms to pair."], "caution": "The crystal's structure or ground state is in some doubt; see the notes after the results.", "structure": {"cell": {"a": 9.264, "c": 4.586}, "sites": [["Sr", "1a", 0, 0, 0], ["Mo", "3j", 0.1929, 0.4871, 0], ["Mo", "3k", 0.1528, 0.629, 0.5], ["Te", "3j", 0.417, 0.3648, 0], ["Te", "3k", 0.0261, 0.283, 0.5]], "relaxed_in": "r²SCAN+rVV10", "starting_structure": "a calculated one, made by putting other elements into a structure from the Materials Project or the Crystallography Open Database and relaxing it with the learned potential PET-OMat"}, "values": {"band_gap_eV": 0.0, "band_gap_with_spin_orbit_eV": 0.0}, "ground_state": {"method": "r²SCAN+rVV10", "program": "dft", "energy_above_hull_meV_per_atom": 0, "band_gap_eV": 0.0, "band_gap_with_spin_orbit_eV": 0.0, "magnetic_order": "none"}, "notes_on_the_results": {"notes": ["The bands touch, cross or nearly do, so any gap is under 0.05 eV.", "The band edges aren't followed once the gap has closed, so how far the bands overlap or have crossed is unknown.", "When HSE06 is made self-consistent with spin–orbit coupling, any gap is still under 0.05 eV.", "The remaining notes are on the crystal's structure and ground state.", "The ground state's bands, in r²SCAN+rVV10, touch or overlap only slightly, and that functional can close a real gap."]}, "run_times": {"this_property": ["HSE06 single point with band energies (13 atoms, 54 k-points, bands at 4 k-points): 1.9 min on 16 vCPUs (AMD EPYC).", "HSE06 single point (13 atoms, 54 k-points): 91 s on 16 vCPUs (Intel Xeon).", "HSE06+SOC single point with band energies (13 atoms, 54 k-points, bands at 1 k-point): 9.3 min on 16 vCPUs (AMD EPYC).", "Together these used 3.4 vCPU-hours."]}}